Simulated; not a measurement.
{"formula": "LaTiSbO6", "space_group": "P312", "property": "Pockels effect", "method": {"name": "r²SCAN perturbation theory for χ⁽²⁾, the Raman tensors, the Born charges and the vibrations at Γ, in a clamped cell at 0 K and at low optical frequency", "program": "The DFT code, with our own scripts for combining those by Veithen, Gonze and Ghosez's formula", "known_error": "In our tests on ten bulk crystals with gaps over 1.5 eV in r²SCAN, a main entry was typically 16% from the measured one and 0.6 to 1.3 times it, but three or four times off against films of AlN and GaN, and other entries were rougher."}, "notes": ["r is in Voigt's notation, with x along a and z along c. Symmetry gives the entries that aren't listed, and all change sign in the inverted crystal.", "Each largest value is over all polarisations of the light and directions of the field. The field's sense, which isn't given, is the one that makes r positive, and its parts' signs follow that.", "A field E changes the refractive index n by −n³rE/2.", "The values leave out spin–orbit coupling.", "The remaining notes are on the crystal's structure and ground state.", "In a wide-gap oxide of Ti, V, Nb, Ta, Mo or W, the gap in r²SCAN is typically 0 to 15% below the measured edge of absorption, by our tests."], "caution": "The crystal's structure or ground state is in some doubt; see the notes after the results.", "structure": {"cell": {"a": 5.225, "c": 5.187}, "sites": [["La", "1a", 0, 0, 0], ["Ti", "1d", "1/3", "2/3", 0.5], ["Sb", "1f", "2/3", "1/3", 0.5], ["O", "6l", 0.0019, 0.3754, 0.289]], "relaxed_in": "r²SCAN", "starting_structure": "a calculated one from the Materials Project"}, "values": {"largest_r_pm_per_V": 3.82, "largest_n3r_pm_per_V": 34.5, "largest_n3r_over_the_permittivity_along_the_field_pm_per_V": 1.53, "of_the_largest_r": {"light_polarised": "at θ = 64° from z and φ = 0° from x", "field": "at θ = 90° from z and φ = 90° from x", "electrons_part_pm_per_V": 0.23, "ions_part_pm_per_V": 3.58, "clamped_permittivity_along_the_field": 22.5, "vibrations_that_give_most": [{"frequency_cm-1": 293, "part_pm_per_V": 1.46, "kinetic_energy": "75% on O and 16% on Sb"}, {"frequency_cm-1": 405, "part_pm_per_V": 0.92, "kinetic_energy": "88% on O and 12% on Sb"}, {"frequency_cm-1": 474, "part_pm_per_V": 0.61, "kinetic_energy": "95% on O"}]}, "r_pm_per_V": {"r22": -2.89, "r41": -1.88}, "electrons_parts_pm_per_V": {"r22": -0.29, "r41": 0.0}, "ions_parts_pm_per_V": {"r22": -2.6, "r41": -1.88}, "refractive_indices_for_light_polarised": {"across c": 2.113, "along c": 1.949}}, "ground_state": {"method": "r²SCAN", "program": "dft", "energy_above_hull_meV_per_atom": 8, "magnetic_order": "none"}, "notes_on_the_results": {"notes": ["The electrons' response keeps r²SCAN's own gap, which is about 3.5 eV on its k-mesh, though a mesh can miss the band edges. The cell is clamped, as above its acoustic resonances, so the part that a piezoelectric strain adds is left out.", "The product n³r is largest for about the same light and field as r.", "The ratio of n³r to the clamped permittivity along the field is largest for about the same light and field as r.", "The remaining notes are on the crystal's structure and ground state.", "The crystal lies 8 meV per atom above another structure of this formula, one built by analogy with a form of LaTiTaO₆, in space group Pna2_1."]}, "run_times": {"this_property": ["r²SCAN DFPT Raman tensors and χ⁽²⁾ with their ground state (9 atoms, 3×3×3 k-mesh, 5×5×5 k-mesh for the density and further k-points of its own for the field's response): 36 s on 16 vCPUs (AMD EPYC).", "r²SCAN DFPT Γ-point phonons, permittivity and Born charges with their ground state (9 atoms, 81 k-points, further k-points of its own for the field's response): 20 s on 16 vCPUs (AMD EPYC).", "Together these used 15 vCPU-minutes."]}}